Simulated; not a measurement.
{"material": "amorphous Ge₀.₇Zr₀.₃O₂ on monolayer WS₂", "family": "amorphous insulators on monolayer channels", "design": {"channel": "WS2", "host": "Ge", "guest": "Zr", "share": 0.3, "nitrogen": 0}, "what": "one cell of amorphous Ge₀.₇Zr₀.₃O₂", "formula": "Zr11Ge26O74", "method": "Quenched from the melt with the learned potential PET-MAD, which also gave the vibrations, and relaxed with its cell in r²SCAN (our DFT code). The gap with vibrations is from one snapshot, so its difference from the gap at rest is noisy. A gap is at Γ. It passes over one filled level for every 20 anions, and up to as many empty ones that are spread over fewer than ten atoms. The optical permittivity is from r²SCAN in VASP.", "check_against_measurements": {"summary": "This method failed its check, against 20 barriers for holes by photoemission on MoS₂ and WS₂ of one or more layers. A change of insulator was 1.31 eV off (root mean square), where 0.5 was allowed and predicting no change gives 1.28. The values were 1.0 eV off, and the worst, one each of TiO₂ and ZnO, 2.5 eV. Three changes of channel on silica were 0.95 eV off, against 0.57. Six conduction edges by internal photoemission were from 0.4 eV too low to 1.4 eV too high. These figures are from before hydrogen was tethered to the anions in the melt. The channel's gap, which the barrier for electrons subtracts, is unchecked, as are the density, the permittivity and the bonds.", "properties": {}}, "caveats": ["By our own rule, a cell is partly crystallised if its cations' strongest Bragg peak is over half a perfect crystal's. Glassy ones have 0.15 to 0.4 of it, and some lie between.", "The hybrid's gaps of these glasses can miss those of real films by about 2 eV either way. Silica's is 9.9 eV against a measured 8.9 (Afanas'ev and Stesmans, 2000)."], "quench_ps": 15.0, "partly_crystallised": false, "density_g_cm3": 4.177, "optical_permittivity_zz": 3.12, "gap_ev": {"r2scan": 3.782, "hse06": 4.896, "dielectric_dependent_pbe0": 6.348, "dielectric_dependent_pbe0_with_vibrations": 5.952}, "cations": {"Ge": {"anions_around": 4.154, "median_bond_angstrom": 1.752}, "Zr": {"anions_around": 6.364, "median_bond_angstrom": 2.142}}, "largest_force_left_ev_angstrom": 0.042, "structure_from_learned_potential": {"lattice_angstrom": [[11.749, 0.0, 0.0], [0.0, 11.749, 0.0], [0.0, 0.0, 11.749]], "sites_fractional": [["O", 0.9652, 0.5626, 0.2956], ["O", 0.6577, 0.6766, 0.9512], ["O", 0.7856, 0.1976, 0.0468], ["Ge", 0.4293, 0.7588, 0.0954], ["O", 0.0476, 0.3532, 0.9005], ["Zr", 0.107, 0.2559, 0.5271], ["Ge", 0.0058, 0.6442, 0.5918], ["O", 0.6049, 0.5857, 0.1699], ["O", 0.678, 0.3797, 0.1751], ["O", 0.8682, 0.5911, 0.5724], ["O", 0.8971, 0.3158, 0.2268], ["O", 0.1392, 0.913, 0.3636], ["O", 0.1958, 0.0106, 0.1917], ["O", 0.762, 0.1485, 0.5655], ["O", 0.0342, 0.7259, 0.4641], ["Zr", 0.4958, 0.4575, 0.1071], ["Ge", 0.3821, 0.4177, 0.8158], ["Zr", 0.3409, 0.6529, 0.3333], ["O", 0.1237, 0.0798, 0.5117], ["Zr", 0.5561, 0.639, 0.8246], ["O", 0.3603, 0.4804, 0.6853], ["Ge", 0.2048, 0.8532, 0.2137], ["Ge", 0.7596, 0.1755, 0.9025], ["Ge", 0.8048, 0.3284, 0.1158], ["O", 0.4372, 0.7443, 0.9441], ["O", 0.6684, 0.5193, 0.3849], ["O", 0.9766, 0.0231, 0.0994], ["O", 0.3916, 0.6289, 0.161], ["Ge", 0.326, 0.8035, 0.8607], ["O", 0.8095, 0.7964, 0.7839], ["O", 0.331, 0.4005, 0.1181], ["O", 0.8486, 0.9222, 0.463], ["Ge", 0.6302, 0.391, 0.3186], ["O", 0.175, 0.0228, 0.9618], ["O", 0.1434, 0.4147, 0.2224], ["O", 0.131, 0.2266, 0.0755], ["Zr", 0.1731, 0.4009, 0.0526], ["O", 0.739, 0.7401, 0.3258], ["Ge", 0.7905, 0.2785, 0.5028], ["O", 0.1892, 0.7626, 0.8882], ["O", 0.0215, 0.9324, 0.8366], ["Ge", 0.7543, 0.8878, 0.3453], ["O", 0.7521, 0.381, 0.6011], ["O", 0.3592, 0.7168, 0.7418], ["O", 0.4006, 0.1286, 0.9699], ["Zr", 0.287, 0.3369, 0.3047], ["Ge", 0.6298, 0.6419, 0.3044], ["Ge", 0.9663, 0.0563, 0.7763], ["Ge", 0.3249, 0.7716, 0.6065], ["O", 0.8088, 0.294, 0.8272], ["O", 0.4615, 0.2941, 0.7944], ["O", 0.0911, 0.4344, 0.471], ["Zr", 0.466, 0.9022, 0.4082], ["O", 0.9336, 0.2852, 0.4645], ["Ge", 0.684, 0.8763, 0.783], ["Ge", 0.9121, 0.8963, 0.1505], ["O", 0.6892, 0.9645, 0.6639], ["O", 0.3094, 0.4973, 0.3837], ["O", 0.0801, 0.8135, 0.1044], ["O", 0.2444, 0.1661, 0.7873], ["O", 0.9466, 0.8136, 0.2744], ["O", 0.3014, 0.8356, 0.0901], ["O", 0.574, 0.7863, 0.7493], ["O", 0.6204, 0.1416, 0.8724], ["Ge", 0.7902, 0.506, 0.6692], ["Ge", 0.1143, 0.0808, 0.0837], ["O", 0.207, 0.8625, 0.6048], ["O", 0.2532, 0.3733, 0.8844], ["O", 0.5057, 0.705, 0.3634], ["O", 0.4453, 0.8391, 0.5583], ["O", 0.129, 0.2377, 0.3491], ["Zr", 0.228, 0.0812, 0.3576], ["O", 0.1365, 0.5686, 0.0329], ["Ge", 0.7983, 0.0079, 0.576], ["Zr", 0.0729, 0.9093, 0.5216], ["O", 0.2715, 0.3107, 0.4898], ["O", 0.7985, 0.9644, 0.2272], ["O", 0.8588, 0.4306, 0.0183], ["O", 0.3331, 0.1851, 0.2717], ["O", 0.5428, 0.3214, 0.0178], ["O", 0.6642, 0.5552, 0.7266], ["O", 0.9389, 0.0029, 0.6361], ["Zr", 0.2438, 0.4819, 0.5568], ["O", 0.1508, 0.3502, 0.6699], ["O", 0.9999, 0.7776, 0.6645], ["Ge", 0.9546, 0.8018, 0.8065], ["O", 0.6591, 0.918, 0.9251], ["Ge", 0.147, 0.282, 0.801], ["O", 0.6884, 0.2789, 0.3938], ["O", 0.8359, 0.0612, 0.8465], ["O", 0.5654, 0.82, 0.1263], ["O", 0.2998, 0.66, 0.511], ["O", 0.9794, 0.7015, 0.9115], ["Ge", 0.2934, 0.0683, 0.8869], ["Ge", 0.0241, 0.6936, 0.3159], ["Zr", 0.0088, 0.3976, 0.3244], ["Ge", 0.9036, 0.3953, 0.8808], ["O", 0.8964, 0.4993, 0.7767], ["Ge", 0.1031, 0.7074, 0.9962], ["O", 0.1244, 0.5796, 0.6422], ["O", 0.1711, 0.7043, 0.2724], ["O", 0.3675, 0.0308, 0.4337], ["O", 0.8251, 0.8106, 0.0611], ["O", 0.0289, 0.1856, 0.7466], ["O", 0.4864, 0.3926, 0.2765], ["Ge", 0.5043, 0.2221, 0.9176], ["O", 0.348, 0.9447, 0.8229], ["O", 0.3399, 0.8357, 0.2997], ["Ge", 0.6799, 0.8056, 0.0232], ["O", 0.6285, 0.9465, 0.3944], ["O", 0.4543, 0.5113, 0.9109]]}, "structure_after_r2scan": {"lattice_angstrom": [[11.662, -0.149, 0.046], [-0.149, 11.665, -0.051], [0.046, -0.051, 11.913]], "sites_fractional": [["O", 0.9623, 0.5559, 0.301], ["O", 0.6562, 0.6746, 0.9532], ["O", 0.7839, 0.1939, 0.0464], ["Ge", 0.4263, 0.7586, 0.0922], ["O", 0.0452, 0.3469, 0.9003], ["Zr", 0.1043, 0.2572, 0.53], ["Ge", 0.0106, 0.6417, 0.5925], ["O", 0.6033, 0.5846, 0.1717], ["O", 0.6837, 0.3804, 0.1764], ["O", 0.8726, 0.5826, 0.5752], ["O", 0.9022, 0.3094, 0.2238], ["O", 0.1369, 0.9136, 0.3659], ["O", 0.1949, 0.0115, 0.1971], ["O", 0.7545, 0.1419, 0.5522], ["O", 0.0334, 0.724, 0.4655], ["Zr", 0.4959, 0.4575, 0.1031], ["Ge", 0.3822, 0.4185, 0.8135], ["Zr", 0.3379, 0.654, 0.3305], ["O", 0.1233, 0.0819, 0.5128], ["Zr", 0.5592, 0.6357, 0.8256], ["O", 0.3686, 0.4844, 0.6856], ["Ge", 0.2043, 0.854, 0.2179], ["Ge", 0.7581, 0.1726, 0.9039], ["Ge", 0.8079, 0.325, 0.1167], ["O", 0.4334, 0.7446, 0.9423], ["O", 0.6567, 0.519, 0.3855], ["O", 0.9771, 0.021, 0.1017], ["O", 0.3891, 0.6284, 0.1596], ["Ge", 0.3265, 0.8053, 0.8577], ["O", 0.8134, 0.8027, 0.7827], ["O", 0.3308, 0.3995, 0.1116], ["O", 0.848, 0.9144, 0.4656], ["Ge", 0.6274, 0.3892, 0.3148], ["O", 0.1802, 0.0137, 0.9723], ["O", 0.1459, 0.4165, 0.2225], ["O", 0.131, 0.2255, 0.0753], ["Zr", 0.1713, 0.4004, 0.0535], ["O", 0.7394, 0.7365, 0.3273], ["Ge", 0.7853, 0.2769, 0.5014], ["O", 0.1887, 0.7651, 0.8915], ["O", 0.0308, 0.9429, 0.8225], ["Ge", 0.7571, 0.885, 0.3461], ["O", 0.7496, 0.3733, 0.6065], ["O", 0.3527, 0.7213, 0.7373], ["O", 0.3964, 0.137, 0.9696], ["Zr", 0.2877, 0.3395, 0.3048], ["Ge", 0.6253, 0.6414, 0.305], ["Ge", 0.9658, 0.0629, 0.7665], ["Ge", 0.324, 0.7761, 0.604], ["O", 0.8038, 0.2949, 0.8308], ["O", 0.4602, 0.2941, 0.7933], ["O", 0.0972, 0.4361, 0.4702], ["Zr", 0.467, 0.9071, 0.4089], ["O", 0.9308, 0.2878, 0.4667], ["Ge", 0.6864, 0.8782, 0.7859], ["Ge", 0.9154, 0.8913, 0.1533], ["O", 0.6874, 0.9677, 0.6696], ["O", 0.3218, 0.4975, 0.3861], ["O", 0.0766, 0.8122, 0.1079], ["O", 0.229, 0.1601, 0.7939], ["O", 0.9452, 0.8093, 0.2771], ["O", 0.2998, 0.8355, 0.0953], ["O", 0.575, 0.7845, 0.7536], ["O", 0.6177, 0.1388, 0.8706], ["Ge", 0.7929, 0.4998, 0.6731], ["Ge", 0.1166, 0.0785, 0.0874], ["O", 0.2076, 0.8668, 0.6002], ["O", 0.2513, 0.3757, 0.8816], ["O", 0.5032, 0.7103, 0.3601], ["O", 0.4473, 0.8458, 0.5578], ["O", 0.1252, 0.2385, 0.3514], ["Zr", 0.2279, 0.0835, 0.3613], ["O", 0.1296, 0.5686, 0.031], ["Ge", 0.7925, 0.0036, 0.5728], ["Zr", 0.0703, 0.9093, 0.5222], ["O", 0.2727, 0.3089, 0.4869], ["O", 0.8036, 0.9622, 0.2307], ["O", 0.8647, 0.4293, 0.0216], ["O", 0.3303, 0.1873, 0.2701], ["O", 0.552, 0.3257, 0.012], ["O", 0.668, 0.5509, 0.7305], ["O", 0.9338, 0.0045, 0.6315], ["Zr", 0.2514, 0.483, 0.5566], ["O", 0.1613, 0.3522, 0.6682], ["O", 0.0024, 0.776, 0.6648], ["Ge", 0.9599, 0.808, 0.8046], ["O", 0.6641, 0.9183, 0.9277], ["Ge", 0.1449, 0.285, 0.7979], ["O", 0.6863, 0.2809, 0.3919], ["O", 0.8403, 0.0632, 0.8468], ["O", 0.5643, 0.8198, 0.1237], ["O", 0.3009, 0.6632, 0.5079], ["O", 0.9769, 0.7098, 0.9112], ["Ge", 0.29, 0.0686, 0.8898], ["Ge", 0.0204, 0.6902, 0.3193], ["Zr", 0.0104, 0.3918, 0.3267], ["Ge", 0.9031, 0.3955, 0.8835], ["O", 0.8998, 0.4976, 0.7789], ["Ge", 0.0997, 0.709, 0.997], ["O", 0.1309, 0.5809, 0.6407], ["O", 0.1678, 0.7031, 0.2732], ["O", 0.3692, 0.0356, 0.4323], ["O", 0.8246, 0.8073, 0.0647], ["O", 0.0246, 0.1954, 0.7284], ["O", 0.4847, 0.3858, 0.2677], ["Ge", 0.5057, 0.2252, 0.9145], ["O", 0.3495, 0.9486, 0.8235], ["O", 0.3385, 0.838, 0.3031], ["Ge", 0.6807, 0.8054, 0.0242], ["O", 0.6335, 0.9473, 0.3978], ["O", 0.4536, 0.5109, 0.9113]]}, "run_times": ["r²SCAN and HSE06 on the channel in our DFT code, 2 runs (3 to 12 atoms): 22 to 28 s each on 16 vCPUs (AMD EPYC, Intel Xeon).", "melt, quench and vibrations of the glass with PET-MAD, 6 runs (111 atoms): 2,036 to 2,471 s each on 4 vCPUs (AMD EPYC).", "r²SCAN relaxation of the glass in our DFT code, 6 runs (111 atoms): 193 to 718 s each on 16 vCPUs (AMD EPYC, Intel Xeon).", "levels of the glass in our DFT code, once with HSE06 and twice with dielectric-dependent PBE0, 6 runs (111 atoms): 294 to 1,999 s each on 16 vCPUs (AMD EPYC, Intel Xeon).", "melt and quench of the film with PET-MAD, 16 runs (132 atoms): 1,070 to 3,386 s each on 4 vCPUs (AMD EPYC, Intel Xeon).", "relaxation of the sheet on the film with PET-MAD and D3, 16 runs (168 atoms): 428 to 633 s each on 4 vCPUs (AMD EPYC).", "r²SCAN+rVV10 relaxation of the stack in our DFT code, 16 runs (168 atoms): 68 to 297 s each on 16 vCPUs (AMD EPYC, Intel Xeon)."]}